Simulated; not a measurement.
{"formula": "InSe", "space_group": "R3m", "property": "relaxed structure and ground state", "method": {"name": "PBE+D3", "program": "dft", "in_general": "The crystal is relaxed with density functional theory in a plane-wave PAW code, using PBE+D3, with spin. That is PBE, a GGA functional, with the D3(BJ) correction for dispersion forces. DFT starts from a learned potential's guess (PET-MAD or PET-OMat) where that lies near the starting structure, and from the starting structure too where the guess goes far. A few collinear magnetic orders are tried wherever a moment survives, and the relaxation keeps the starting symmetry unless such an order lowers it. All this is at 0 K, for perfectly ordered crystals, without zero-point energy, spin–orbit coupling or a Hubbard U."}, "values": {"volume_Å3_per_atom": 29.29, "density_g_per_cm3": 5.49, "formation_energy_eV_per_atom": -0.48, "band_gap_eV": 0.3, "least_direct_gap_eV": 0.3, "magnetic_order": "none"}, "structure": {"cell": {"a": 4.036, "c": 24.909}, "sites": [["In", "3a", 0, 0, 0], ["In", "3a", 0, 0, 0.1121], ["Se", "3a", 0, 0, 0.2818], ["Se", "3a", 0, 0, 0.497]], "relaxed_in": "PBE+D3", "starting_structure": "a calculated one from the Materials Project", "before_relaxation": {"space_group": "R3m", "cell": {"a": 4.047, "c": 25.826}, "sites": [["In", "3a", 0, 0, 0], ["In", "3a", 0, 0, 0.1085], ["Se", "3a", 0, 0, 0.2845], ["Se", "3a", 0, 0, 0.4906]]}}, "notes_on_the_results": {"notes": ["Relaxed InSe: space group R3m, 4 atoms in the primitive cell, 29.29 Å³ per atom, 5.49 g/cm³", "Neighbours: In1 has 3 Se at 2.66 Å and 1 In at 2.79 Å [InSe₃, with angles of 99°]. In2 has 3 Se at 2.66 Å and 1 In at 2.79 Å [InSe₃, with angles of 99°]. Se1 has 3 In at 2.66 Å. Se2 has 3 In at 2.66 Å.", "The strongest bonds, judged by their lengths, form layers, and the shortest contact between those is Se–Se at 3.75 Å.", "Formation energy: −0.480 eV per atom, from fcc In (space group Fm-3m, not its usual form) and trigonal Se (space group P3_121).", "Magnetism: no moments survive from a start with parallel spins.", "Band gap (PBE+D3): 0.30 eV, direct, at the zone-boundary point k = (0, 0, 1.5). Here k is in the reciprocal axes of the conventional cell."]}, "run_times": {"this_calculation": ["PBE+D3 single point (4 atoms, 100 k-points, spin-polarised): 12 s on 4 vCPUs (Intel Xeon).", "PBE+D3 relaxation, 2 runs (4 atoms): 14 s (100 k-points, 6 steps) and 22 s (392 k-points, 5 steps) on 4 vCPUs (Intel Xeon).", "PBE+D3 single point with band energies, 4 runs (4 atoms, 242 k-points): from 8 s (bands at 4 k-points) to 21 s (bands at 150 k-points) on 4 vCPUs (Intel Xeon), summing to 48 s.", "s-dftd3, D3 dispersion energies at several volumes (4 atoms): 1 s on 4 vCPUs (AMD EPYC).", "Together these used 6.5 vCPU-minutes."]}}